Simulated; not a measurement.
{"formula": "Y4NiRh2", "space_group": "R-3m", "property": "orbital make-up of the electronic states", "method": {"name": "r²SCAN, with Löwdin's projections of the states", "program": "our DFT code", "known_error": "In our tests on 61 crystals, our DFT code and VASP agreed within 0.05 eV on a centre and 1 point on a share nine times in ten, but another choice of orbitals often changes a share by 10 to 60% of itself, and typically moves a centre by 0.1 eV, or by 0.3 for an early metal's d and 0.7 for a metal's p."}, "notes": ["Our DFT code projects the states on free atoms' orbitals, made orthogonal by Löwdin's method, and our own script averages over energy, so counts and shares are approximate.", "A shell's centre is the mean energy of the middle 80% of its filled states, over all its element's atoms, and its marks are the means around their 10% and 90% points. Its count includes its share of the bonds, so a formally empty shell has one too.", "Energies are from the Fermi level, and states are counted down to −12 eV, or −17 for Y 4d. A shell may have gaps between its marks, so its centre is a mean and needn't be a level. Weight in a distant band can pull a mark far out, and the centre too.", "Densities of states are of both spins, and are converged to about 5%, except beside narrow peaks and in dips. Those at the Fermi level are averaged over about 0.1 eV, so beside a steep edge they take in its tail.", "The rest of the states lies in shells that aren't named, such as most elements' outer s, or in no orbital, as between the atoms. Most metals' empty p shells aren't projected on, so their neighbours' counts and shares take in part of that weight.", "The d shell of Y is wide enough to take in part of the neighbours' states, so its weight in the filled states and at the Fermi level can be too high."], "structure": {"cell": {"a": 4.781, "c": 23.667}, "sites": [["Y", "6c", 0, 0, 0.1247], ["Y", "6c", 0, 0, 0.3754], ["Ni", "3a", 0, 0, 0], ["Rh", "6c", 0, 0, 0.2516]], "relaxed_in": "r²SCAN", "starting_structure": "a calculated one from the Alexandria database"}, "values": {"filled_shells": {"Y 4d": {"electrons_per_atom": 2.0, "centre_eV": -2.12, "lower_mark_eV": -3.5, "upper_mark_eV": -0.4}, "Ni 3d": {"electrons_per_atom": 8.9, "centre_eV": -1.76, "lower_mark_eV": -2.8, "upper_mark_eV": -1.2}, "Rh 4d": {"electrons_per_atom": 8.4, "centre_eV": -2.62, "lower_mark_eV": -3.2, "upper_mark_eV": -1.7}}, "states_at_the_fermi_level_per_eV_per_atom": 0.47, "mean_states_per_eV_per_atom_in_ranges_from_the_fermi_level": {"−1.5 to 0 eV": 0.67, "−0.3 to 0 eV": 0.49, "0 to 0.3 eV": 0.52, "0 to 1.5 eV": 0.82}, "shares_at_the_fermi_level_percent": {"Y 4d": 55, "Rh 4d": 11, "Ni 3d": 6, "the rest": 28}, "states_at_the_fermi_level_per_eV_per_atom_of_its_element": {"Y 4d": 0.46, "Ni 3d": 0.19, "Rh 4d": 0.18}}, "ground_state": {"method": "r²SCAN", "program": "our DFT code", "energy_above_hull_meV_per_atom": 39, "magnetic_order": "none"}, "notes_on_the_results": {"notes": ["Within 1.5 eV of the Fermi level the density of states, per eV and atom and averaged over about 0.1 eV, is highest (1.49) at the lower end of that range. Within 1.5 eV of the Fermi level it is lowest (0.42) at −0.60 eV."]}, "run_times": {"this_property": ["Our DFT code, r²SCAN single point with density of states (7 atoms, 9×9×9 k-mesh, 16×16×16 k-mesh for the density of states): 25 s on 16 vCPUs (AMD EPYC)."]}}